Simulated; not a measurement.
{"formula": "BaCu2MnCl8", "space_group": "C2/m", "property": "magnetic ground state among collinear orders", "method": {"name": "r²SCAN+U+rVV10 (U = 3 eV on Cu and 1.7 eV on Mn)", "program": "dft", "known_error": "On oxides and halides with a U in our tests, it told rightly whether a magnet has a net moment or is an antiferromagnet in 158 of 184, missed measured ordered moments by 0.3 μB on average, and gave an order to 10 of 11 that really have none. Its competing phases and elements may have used any of our builds. Put on one zero, their energies agreed within 0.13 meV per atom in nine of ten, but about one magnetic run in fifty ended in another state."}, "notes": ["The moments are spins alone, and a site's is that within a sphere whose radius is about 0.4 of its atom's shortest bond.", "A label such as Cl1 counts that element's sites, in the structure's order.", "In our tests on five chlorides and bromides, the gap in r²SCAN with a U was up to 1.5 eV too narrow.", "Where Cu is beyond divalent, the gap and the moments can be false: r²SCAN with a U gave both to LaCuO₃, whose films are paramagnetic metals (Wang et al., arXiv:2504.07369, 2025)."], "caution": "Some of these results are doubtful; see the notes after them.", "structure": {"cell": {"a": 9.332, "b": 7.193, "c": 9.092, "beta": 92.4}, "sites": [["Ba", "2a", 0, 0, 0], ["Cu", "4i", 0.3643, 0, 0.7214], ["Mn", "2c", 0, 0, 0.5], ["Cl", "4i", 0.2617, 0, 0.5004], ["Cl", "4i", 0.3243, 0, 0.9596], ["Cl", "8j", 0.001, 0.2327, 0.7102]], "relaxed_in": "r²SCAN+U+rVV10 (U = 3 eV on Cu and 1.7 eV on Mn)", "starting_structure": "a calculated one from the Alexandria database"}, "values": {"magnetic_order": "ferrimagnetic", "kind_of_order_is_decided_in_this_method": false, "net_moment_μB_per_formula_unit": 3.0, "magnetisation_T": 0.11, "site_moments_μB": {"Cu": -0.56, "Mn": 4.35, "Cl1": -0.06, "Cl2": -0.06, "Cl3": -0.04}, "list_of_orders": [{"order": "the ground state's order (spins opposed in all of the Cu–Mn pairs at 3.85 Å, all at 4.34 Å and none of the Cu–Cu pairs at 5.61 Å)", "energy_meV_per_magnetic_atom": -48}, {"order": "spins opposed in all of the Cu–Mn pairs at 3.85 Å, all at 4.34 Å and all of the Cu–Cu pairs at 5.61 Å", "energy_meV_per_magnetic_atom": -48}, {"order": "spins opposed in all of the Cu–Mn pairs at 3.85 Å, half at 4.34 Å and none of the Cu–Cu pairs at 5.61 Å", "energy_meV_per_magnetic_atom": -42}, {"order": "parallel spins", "energy_meV_per_magnetic_atom": 0}]}, "ground_state": {"method": "r²SCAN+U+rVV10", "program": "dft", "energy_above_hull_meV_per_atom": 94}, "notes_on_the_results": {"notes": ["By their coarse meshes of k-points, the list's energies can be several meV off.", "The magnetic order is undecided, since the lowest states are too close to rank with confidence. One of them has opposed spins and no net moment, and the values are for another. Spins are opposed in all of the Cu–Mn pairs at 3.88 Å and in all at 4.34 Å.", "This is the lowest state found from 12 collinear starts. The list's distances and energies, per Cu or Mn atom, are from rougher runs with fewer k-points, on the structure relaxed from parallel spins. With the two compared states relaxed and with the full k-points, this state lies 58 meV per Cu or Mn atom below parallel spins. The list leaves out further states, from −41 up.", "The electrons with a U may settle in several states, and this is the lowest that a search found in this cell."]}}